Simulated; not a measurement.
{"material": "Si₀.₃₇₅Ge₀.₆₂₅/Si₀.₈₄₃₇₅Ge₀.₁₅₆₂₅ on Si₀.₅Ge₀.₅(110)", "family": "junctions of silicon, germanium and tin", "design": {"substrate": "Si0.5Ge0.5", "face": "110", "first": "Si0.375Ge0.625", "second": "Si0.84375Ge0.15625"}, "junction": "Si₀.₃₇₅Ge₀.₆₂₅/Si₀.₈₄₃₇₅Ge₀.₁₅₆₂₅ on Si₀.₅Ge₀.₅(110)", "substrate": "Si0.5Ge0.5", "face": "110", "method": "VASP. Each layer is strained to the substrate's lattice and relaxed in r²SCAN+rVV10. Its band edges are HSE06's, plus the shift that spin–orbit coupling gives the valence edge in r²SCAN. A superlattice of the two, relaxed in r²SCAN, lines them up. An alloy's conduction edge is the centre of its lowest unfolded valley. Its valence edge comes from the centre of its cell's three top levels, split again by the standard three-band formula, with its parents' calculated splitting under this strain and the cell's own strength of spin–orbit coupling.", "check_against_measurements": {"summary": "Against 19 measured junctions on (001), the barrier for holes missed by 0.10 eV on average, which passed narrowly. Most were measured by only one laboratory each, 17 have pure silicon as one side, and only three differ in tin, by up to 10%. The four barriers for electrons all join silicon to alloys with at most 35% germanium, so those in germanium-rich or tin alloys are unchecked, as are junctions of germanium with its tin alloys, the (110) face and the gaps.", "properties": {"barrier for holes": {"bar": "met", "least_change_taken_as_resolved": "0.2 eV"}, "barrier for electrons": {"bar": "missed, with only four measured junctions against the six needed, though those were 0.05 eV off on average", "least_change_taken_as_resolved": "0.2 eV"}}}, "limits": "The atoms are at rest and the interfaces abrupt. Each layer is taken as coherent and uniform, whether or not it could be grown so. This method's gaps are mostly too small, by up to about 0.3 eV in cubic III–V compounds, 0.5 in cubic II–VI ones and 0.9 in ZnO, so it can close a narrow gap that is really open. Against the centre of the top levels in cells of 256 atoms, in r²SCAN without spin–orbit coupling, an alloy's valence edge was mostly within 0.04 eV, but up to 0.12 too low in alloys of very unlike anions, whose highest, partly localised level lay up to 0.18 above it. The small cell also mixes the valleys, so the conduction edge can lie 0.3 eV above the cell's lowest level, and is then uncertain by about 0.1.", "definition": "A barrier is the step in energy that a carrier meets in passing from the first layer into the second, as the mean of the superlattice's two interfaces. For electrons it is the second layer's conduction edge less the first's, and for holes the first layer's valence edge less the second's.", "barriers_eV": {"HSE06": {"electrons": -0.262, "holes": 0.289}, "HSE06 with spin–orbit coupling": {"electrons": -0.262, "holes": 0.345}}, "alignment_as_calculated": "of type II, with electrons in the second layer and holes in the first, whose edges lie 0.64 eV apart", "first_layer": {"material": "Si0.375Ge0.625", "cell": "one special quasirandom structure of 32 atoms", "unstrained_a_by_Vegards_law_A": 5.568, "mean_strain_in_plane_percent": -0.48, "strain_along_growth_axis_percent": 0.04, "mean_tensile_stress_in_plane_GPa": -0.7, "mean_bond_lengths_A": {"Ge–Ge": 2.433, "Si–Ge": 2.393, "Si–Si": 2.36}, "band_gap_eV": {"HSE06": 0.966, "HSE06 with spin–orbit coupling": 0.902}, "HSE06_valleys_above_conduction_edge_eV": {"Δ": [0.06, 0.06, 0.0], "X": [0.18, 0.17, 0.11], "L": [0.37, 0.34, 0.3, 0.32], "Γ": [1.19]}, "splitting_of_top_two_valence_bands_from_its_parents_under_this_strain_eV": 0.04, "small_cells_own_highest_level_above_the_valence_edge_eV": -0.005, "structure_before_relaxing": {"cell_A": [[7.836, 0.0, 0.0], [0.0, 11.082, 0.0], [0.0, 0.0, 7.897]], "symbols": ["Si", "Ge", "Ge", "Ge", "Si", "Si", "Si", "Ge", "Ge", "Ge", "Si", "Ge", "Ge", "Ge", "Ge", "Si", "Si", "Ge", "Si", "Ge", "Si", "Ge", "Ge", "Si", "Ge", "Ge", "Ge", "Ge", "Ge", "Si", "Ge", "Si"], "positions_A": [[0.0, 0.0, 0.987], [0.0, 1.385, 2.962], [1.959, 2.77, 2.962], [1.959, 4.156, 0.987], [0.0, 0.0, 4.936], [0.0, 1.385, 6.91], [1.959, 2.77, 6.91], [1.959, 4.156, 4.936], [0.0, 5.541, 0.987], [0.0, 6.926, 2.962], [1.959, 8.312, 2.962], [1.959, 9.697, 0.987], [0.0, 5.541, 4.936], [0.0, 6.926, 6.91], [1.959, 8.312, 6.91], [1.959, 9.697, 4.936], [3.918, 0.0, 0.987], [3.918, 1.385, 2.962], [5.877, 2.77, 2.962], [5.877, 4.156, 0.987], [3.918, 0.0, 4.936], [3.918, 1.385, 6.91], [5.877, 2.77, 6.91], [5.877, 4.156, 4.936], [3.918, 5.541, 0.987], [3.918, 6.926, 2.962], [5.877, 8.312, 2.962], [5.877, 9.697, 0.987], [3.918, 5.541, 4.936], [3.918, 6.926, 6.91], [5.877, 8.312, 6.91], [5.877, 9.697, 4.936]]}, "structure_after_relaxing": {"cell_A": [[7.836, 0.0, 0.0], [0.0, 11.082, 0.0], [0.0, 0.0, 7.878]], "symbols": ["Si", "Ge", "Ge", "Ge", "Si", "Si", "Si", "Ge", "Ge", "Ge", "Si", "Ge", "Ge", "Ge", "Ge", "Si", "Si", "Ge", "Si", "Ge", "Si", "Ge", "Ge", "Si", "Ge", "Ge", "Ge", "Ge", "Ge", "Si", "Ge", "Si"], "positions_A": [[0.001, 0.028, 0.96], [-0.03, 1.357, 2.964], [1.963, 2.75, 2.957], [1.959, 4.121, 0.948], [0.004, -0.018, 4.948], [0.024, 1.35, 6.883], [1.934, 2.72, 6.888], [1.959, 4.12, 4.958], [0.003, 5.55, 0.989], [0.028, 6.959, 2.968], [1.957, 8.358, 2.984], [1.96, 9.722, 1.007], [-0.024, 5.514, 4.92], [-0.009, 6.937, 6.881], [1.986, 8.33, 6.862], [1.96, 9.722, 4.903], [3.919, 0.013, 0.988], [3.949, 1.355, 2.965], [5.873, 2.769, 2.982], [5.875, 4.128, 1.008], [3.915, -0.033, 4.92], [3.892, 1.349, 6.883], [5.903, 2.743, 6.864], [5.876, 4.125, 4.903], [3.914, 5.567, 0.958], [3.892, 6.958, 2.967], [5.881, 8.364, 2.981], [5.878, 9.744, 0.973], [3.941, 5.531, 4.95], [3.925, 6.936, 6.88], [5.849, 8.337, 6.865], [5.877, 9.743, 4.934]]}}, "second_layer": {"material": "Si0.84375Ge0.15625", "cell": "one special quasirandom structure of 32 atoms", "unstrained_a_by_Vegards_law_A": 5.466, "mean_strain_in_plane_percent": 1.37, "strain_along_growth_axis_percent": -0.7, "mean_tensile_stress_in_plane_GPa": 3.1, "mean_bond_lengths_A": {"Ge–Ge": 2.459, "Si–Ge": 2.406, "Si–Si": 2.373}, "band_gap_eV": {"HSE06": 0.993, "HSE06 with spin–orbit coupling": 0.984}, "HSE06_valleys_above_conduction_edge_eV": {"Δ": [0.0, 0.0, 0.06], "X": [0.11, 0.09, 0.07], "L": [0.67, 0.68, 0.9, 0.91], "Γ": [1.96]}, "splitting_of_top_two_valence_bands_from_its_parents_under_this_strain_eV": 0.15, "small_cells_own_highest_level_above_the_valence_edge_eV": 0.01, "structure_before_relaxing": {"cell_A": [[7.836, 0.0, 0.0], [0.0, 11.082, 0.0], [0.0, 0.0, 7.667]], "symbols": ["Si", "Si", "Si", "Si", "Ge", "Si", "Si", "Si", "Si", "Si", "Si", "Si", "Si", "Si", "Si", "Si", "Si", "Si", "Si", "Ge", "Si", "Ge", "Si", "Si", "Si", "Si", "Si", "Ge", "Si", "Si", "Si", "Ge"], "positions_A": [[0.0, 0.0, 0.958], [0.0, 1.385, 2.875], [1.959, 2.77, 2.875], [1.959, 4.156, 0.958], [0.0, 0.0, 4.792], [0.0, 1.385, 6.709], [1.959, 2.77, 6.709], [1.959, 4.156, 4.792], [0.0, 5.541, 0.958], [0.0, 6.926, 2.875], [1.959, 8.312, 2.875], [1.959, 9.697, 0.958], [0.0, 5.541, 4.792], [0.0, 6.926, 6.709], [1.959, 8.312, 6.709], [1.959, 9.697, 4.792], [3.918, 0.0, 0.958], [3.918, 1.385, 2.875], [5.877, 2.77, 2.875], [5.877, 4.156, 0.958], [3.918, 0.0, 4.792], [3.918, 1.385, 6.709], [5.877, 2.77, 6.709], [5.877, 4.156, 4.792], [3.918, 5.541, 0.958], [3.918, 6.926, 2.875], [5.877, 8.312, 2.875], [5.877, 9.697, 0.958], [3.918, 5.541, 4.792], [3.918, 6.926, 6.709], [5.877, 8.312, 6.709], [5.877, 9.697, 4.792]]}, "structure_after_relaxing": {"cell_A": [[7.836, 0.0, 0.0], [0.0, 11.082, 0.0], [0.0, 0.0, 7.676]], "symbols": ["Si", "Si", "Si", "Si", "Ge", "Si", "Si", "Si", "Si", "Si", "Si", "Si", "Si", "Si", "Si", "Si", "Si", "Si", "Si", "Ge", "Si", "Ge", "Si", "Si", "Si", "Si", "Si", "Ge", "Si", "Si", "Si", "Ge"], "positions_A": [[0.026, 0.016, 0.96], [0.01, 1.417, 2.858], [1.961, 2.779, 2.875], [1.959, 4.174, 0.963], [0.029, 0.008, 4.797], [0.011, 1.419, 6.737], [1.938, 2.801, 6.72], [1.955, 4.168, 4.794], [0.028, 5.555, 0.963], [0.011, 6.928, 2.882], [1.96, 8.301, 2.878], [1.956, 9.701, 0.963], [0.004, 5.533, 4.793], [0.011, 6.928, 6.712], [1.963, 8.307, 6.716], [1.98, 9.679, 4.793], [3.894, -0.007, 0.983], [3.906, 1.394, 2.881], [5.874, 2.747, 2.899], [5.877, 4.174, 0.964], [3.889, -0.014, 4.773], [3.907, 1.397, 6.713], [5.898, 2.769, 6.697], [5.881, 4.164, 4.794], [3.89, 5.549, 0.959], [3.908, 6.922, 2.878], [5.877, 8.255, 2.874], [5.881, 9.7, 0.963], [3.914, 5.528, 4.797], [3.908, 6.922, 6.717], [5.874, 8.26, 6.721], [5.854, 9.676, 4.794]]}}, "superlattice_before_relaxing": {"cell_A": [[7.836, 0.0, 0.0], [0.0, 11.082, 0.0], [0.0, 0.0, 31.107]], "symbols": ["Si", "Ge", "Ge", "Ge", "Si", "Si", "Si", "Ge", "Ge", "Ge", "Si", "Ge", "Ge", "Ge", "Ge", "Si", "Si", "Ge", "Si", "Ge", "Si", "Ge", "Ge", "Si", "Ge", "Ge", "Ge", "Ge", "Ge", "Si", "Ge", "Si", "Si", "Ge", "Ge", "Ge", "Si", "Si", "Si", "Ge", "Ge", "Ge", "Si", "Ge", "Ge", "Ge", "Ge", "Si", "Si", "Ge", "Si", "Ge", "Si", "Ge", "Ge", "Si", "Ge", "Ge", "Ge", "Ge", "Ge", "Si", "Ge", "Si", "Si", "Si", "Si", "Si", "Ge", "Si", "Si", "Si", "Si", "Si", "Si", "Si", "Si", "Si", "Si", "Si", "Si", "Si", "Si", "Ge", "Si", "Ge", "Si", "Si", "Si", "Si", "Si", "Ge", "Si", "Si", "Si", "Ge", "Si", "Si", "Si", "Si", "Ge", "Si", "Si", "Si", "Si", "Si", "Si", "Si", "Si", "Si", "Si", "Si", "Si", "Si", "Si", "Ge", "Si", "Ge", "Si", "Si", "Si", "Si", "Si", "Ge", "Si", "Si", "Si", "Ge"], "positions_A": [[0.001, 0.028, 0.96], [7.806, 1.357, 2.964], [1.963, 2.75, 2.957], [1.959, 4.121, 0.948], [0.004, 11.064, 4.948], [0.024, 1.35, 6.883], [1.934, 2.72, 6.888], [1.959, 4.12, 4.958], [0.003, 5.55, 0.989], [0.028, 6.959, 2.968], [1.957, 8.358, 2.984], [1.96, 9.722, 1.007], [7.813, 5.514, 4.92], [7.828, 6.937, 6.881], [1.986, 8.33, 6.862], [1.96, 9.722, 4.903], [3.919, 0.013, 0.988], [3.949, 1.355, 2.965], [5.873, 2.769, 2.982], [5.875, 4.128, 1.008], [3.915, 11.049, 4.92], [3.892, 1.349, 6.883], [5.903, 2.743, 6.864], [5.876, 4.125, 4.903], [3.914, 5.567, 0.958], [3.892, 6.958, 2.967], [5.881, 8.364, 2.981], [5.878, 9.744, 0.973], [3.941, 5.531, 4.95], [3.925, 6.936, 6.88], [5.849, 8.337, 6.865], [5.877, 9.743, 4.934], [0.001, 0.028, 8.838], [7.806, 1.357, 10.842], [1.963, 2.75, 10.834], [1.959, 4.121, 8.826], [0.004, 11.064, 12.826], [0.024, 1.35, 14.76], [1.934, 2.72, 14.766], [1.959, 4.12, 12.835], [0.003, 5.55, 8.867], [0.028, 6.959, 10.845], [1.957, 8.358, 10.862], [1.96, 9.722, 8.885], [7.813, 5.514, 12.797], [7.828, 6.937, 14.759], [1.986, 8.33, 14.74], [1.96, 9.722, 12.78], [3.919, 0.013, 8.866], [3.949, 1.355, 10.843], [5.873, 2.769, 10.86], [5.875, 4.128, 8.885], [3.915, 11.049, 12.798], [3.892, 1.349, 14.761], [5.903, 2.743, 14.742], [5.876, 4.125, 12.78], [3.914, 5.567, 8.836], [3.892, 6.958, 10.844], [5.881, 8.364, 10.858], [5.878, 9.744, 8.85], [3.941, 5.531, 12.828], [3.925, 6.936, 14.758], [5.849, 8.337, 14.743], [5.877, 9.743, 12.812], [0.026, 0.016, 16.715], [0.01, 1.417, 18.613], [1.961, 2.779, 18.63], [1.959, 4.174, 16.718], [0.029, 0.008, 20.552], [0.011, 1.419, 22.492], [1.938, 2.801, 22.475], [1.955, 4.168, 20.549], [0.028, 5.555, 16.719], [0.011, 6.928, 18.637], [1.96, 8.301, 18.634], [1.956, 9.701, 16.719], [0.004, 5.533, 20.549], [0.011, 6.928, 22.468], [1.963, 8.307, 22.471], [1.98, 9.679, 20.549], [3.894, 11.075, 16.738], [3.906, 1.394, 18.637], [5.874, 2.747, 18.654], [5.877, 4.174, 16.719], [3.889, 11.068, 20.528], [3.907, 1.397, 22.468], [5.898, 2.769, 22.452], [5.881, 4.164, 20.549], [3.89, 5.549, 16.715], [3.908, 6.922, 18.633], [5.877, 8.255, 18.629], [5.881, 9.7, 16.718], [3.914, 5.528, 20.553], [3.908, 6.922, 22.472], [5.874, 8.26, 22.476], [5.854, 9.676, 20.549], [0.026, 0.016, 24.391], [0.01, 1.417, 26.289], [1.961, 2.779, 26.306], [1.959, 4.174, 24.394], [0.029, 0.008, 28.228], [0.011, 1.419, 30.168], [1.938, 2.801, 30.151], [1.955, 4.168, 28.225], [0.028, 5.555, 24.394], [0.011, 6.928, 26.313], [1.96, 8.301, 26.309], [1.956, 9.701, 24.394], [0.004, 5.533, 28.224], [0.011, 6.928, 30.143], [1.963, 8.307, 30.147], [1.98, 9.679, 28.224], [3.894, 11.075, 24.414], [3.906, 1.394, 26.312], [5.874, 2.747, 26.33], [5.877, 4.174, 24.395], [3.889, 11.068, 28.204], [3.907, 1.397, 30.144], [5.898, 2.769, 30.128], [5.881, 4.164, 28.225], [3.89, 5.549, 24.39], [3.908, 6.922, 26.309], [5.877, 8.255, 26.305], [5.881, 9.7, 24.394], [3.914, 5.528, 28.228], [3.908, 6.922, 30.148], [5.874, 8.26, 30.152], [5.854, 9.676, 28.225]]}, "superlattice_after_relaxing": {"cell_A": [[7.836, 0.0, 0.0], [0.0, 11.082, 0.0], [0.0, 0.0, 31.107]], "symbols": ["Si", "Ge", "Ge", "Ge", "Si", "Si", "Si", "Ge", "Ge", "Ge", "Si", "Ge", "Ge", "Ge", "Ge", "Si", "Si", "Ge", "Si", "Ge", "Si", "Ge", "Ge", "Si", "Ge", "Ge", "Ge", "Ge", "Ge", "Si", "Ge", "Si", "Si", "Ge", "Ge", "Ge", "Si", "Si", "Si", "Ge", "Ge", "Ge", "Si", "Ge", "Ge", "Ge", "Ge", "Si", "Si", "Ge", "Si", "Ge", "Si", "Ge", "Ge", "Si", "Ge", "Ge", "Ge", "Ge", "Ge", "Si", "Ge", "Si", "Si", "Si", "Si", "Si", "Ge", "Si", "Si", "Si", "Si", "Si", "Si", "Si", "Si", "Si", "Si", "Si", "Si", "Si", "Si", "Ge", "Si", "Ge", "Si", "Si", "Si", "Si", "Si", "Ge", "Si", "Si", "Si", "Ge", "Si", "Si", "Si", "Si", "Ge", "Si", "Si", "Si", "Si", "Si", "Si", "Si", "Si", "Si", "Si", "Si", "Si", "Si", "Si", "Ge", "Si", "Ge", "Si", "Si", "Si", "Si", "Si", "Ge", "Si", "Si", "Si", "Ge"], "positions_A": [[-0.003, 0.027, 0.965], [7.802, 1.344, 2.975], [1.961, 2.741, 2.951], [1.956, 4.144, 0.961], [0.005, 11.064, 4.961], [0.025, 1.351, 6.891], [1.934, 2.722, 6.895], [1.96, 4.113, 4.956], [0.0, 5.58, 0.955], [0.025, 6.965, 2.957], [1.955, 8.366, 2.98], [1.955, 9.703, 0.979], [7.813, 5.511, 4.91], [7.828, 6.933, 6.879], [1.987, 8.329, 6.862], [1.96, 9.723, 4.903], [3.921, 0.001, 0.973], [3.952, 1.343, 2.957], [5.876, 2.768, 2.979], [5.88, 4.128, 1.002], [3.914, 11.052, 4.924], [3.891, 1.35, 6.887], [5.904, 2.744, 6.865], [5.875, 4.121, 4.9], [3.918, 5.573, 0.968], [3.894, 6.967, 2.973], [5.882, 8.377, 2.985], [5.882, 9.714, 0.942], [3.941, 5.53, 4.951], [3.925, 6.932, 6.885], [5.848, 8.335, 6.867], [5.877, 9.748, 4.941], [0.001, 0.027, 8.842], [7.804, 1.353, 10.847], [1.963, 2.745, 10.849], [1.96, 4.119, 8.838], [0.007, 11.063, 12.83], [0.032, 1.349, 14.761], [1.933, 2.746, 14.806], [1.96, 4.118, 12.851], [0.003, 5.551, 8.874], [0.028, 6.96, 10.858], [1.957, 8.359, 10.869], [1.96, 9.721, 8.889], [7.814, 5.517, 12.817], [7.837, 6.917, 14.807], [1.986, 8.343, 14.766], [1.96, 9.716, 12.789], [3.919, 0.013, 8.869], [3.951, 1.35, 10.85], [5.873, 2.77, 10.861], [5.876, 4.127, 8.887], [3.913, 11.048, 12.809], [3.885, 1.35, 14.771], [5.904, 2.741, 14.736], [5.876, 4.124, 12.779], [3.915, 5.567, 8.845], [3.892, 6.958, 10.857], [5.881, 8.367, 10.866], [5.878, 9.743, 8.854], [3.94, 5.533, 12.844], [3.916, 6.919, 14.796], [5.849, 8.323, 14.758], [5.878, 9.736, 12.828], [0.029, 0.017, 16.711], [0.012, 1.428, 18.603], [1.963, 2.785, 18.637], [1.96, 4.151, 16.709], [0.03, 0.006, 20.539], [0.01, 1.417, 22.484], [1.937, 2.8, 22.468], [1.954, 4.175, 20.55], [0.031, 5.526, 16.75], [0.013, 6.922, 18.645], [1.961, 8.294, 18.635], [1.961, 9.718, 16.745], [0.003, 5.536, 20.556], [0.01, 6.931, 22.468], [1.963, 8.307, 22.47], [1.981, 9.676, 20.546], [3.89, 11.086, 16.754], [3.904, 1.406, 18.644], [5.872, 2.75, 18.657], [5.874, 4.173, 16.724], [3.889, 11.066, 20.524], [3.907, 1.397, 22.464], [5.898, 2.769, 22.45], [5.882, 4.168, 20.55], [3.886, 5.542, 16.704], [3.905, 6.913, 18.626], [5.876, 8.244, 18.622], [5.877, 9.73, 16.747], [3.915, 5.529, 20.55], [3.908, 6.925, 22.466], [5.874, 8.261, 22.474], [5.853, 9.671, 20.541], [0.026, 0.017, 24.388], [0.011, 1.42, 26.286], [1.961, 2.783, 26.295], [1.958, 4.175, 24.384], [0.029, 0.008, 28.226], [0.004, 1.42, 30.168], [1.937, 2.776, 30.113], [1.955, 4.17, 28.211], [0.028, 5.556, 24.387], [0.011, 6.928, 26.301], [1.96, 8.301, 26.304], [1.957, 9.702, 24.391], [0.002, 5.531, 28.206], [0.002, 6.948, 30.096], [1.964, 8.294, 30.122], [1.981, 9.683, 28.217], [3.893, 11.076, 24.411], [3.905, 1.399, 26.307], [5.874, 2.748, 26.331], [5.877, 4.174, 24.393], [3.89, 11.07, 28.195], [3.912, 1.398, 30.135], [5.897, 2.771, 30.133], [5.881, 4.166, 28.226], [3.889, 5.549, 24.381], [3.908, 6.92, 26.298], [5.877, 8.252, 26.297], [5.88, 9.701, 24.39], [3.916, 5.525, 28.214], [3.917, 6.939, 30.11], [5.874, 8.271, 30.134], [5.853, 9.683, 28.21]]}, "run_times": ["r²SCAN+rVV10 relaxation of a strained layer in VASP, 2 runs (32 atoms): 1,026 to 2,433 s each on 16 vCPUs (AMD EPYC).", "r²SCAN and HSE06 levels of a strained layer in VASP, 2 runs (32 atoms): 528 to 2,531 s each on 16 vCPUs (AMD EPYC, Intel Xeon).", "r²SCAN levels of a strained layer, without and with spin–orbit coupling, in VASP, 2 runs (32 atoms): 358 to 694 s each on 16 vCPUs (AMD EPYC, Intel Xeon).", "r²SCAN relaxation of the superlattice in VASP (128 atoms): 640 s on 60 vCPUs (AMD EPYC)."]}